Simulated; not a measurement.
{"formula": "CeRh3", "space_group": "Pm-3m", "property": "relaxed structure and ground state", "method": {"name": "LAK", "program": "VASP 6.6.1", "in_general": "The crystal is relaxed with density functional theory in VASP, a plane-wave PAW code, using LAK, a meta-GGA functional, with spin. DFT starts from a learned potential's guess (PET-MAD or PET-OMat) where that lies near the starting structure, and from the starting structure too where the guess goes far. A few collinear magnetic orders are tried wherever a moment survives, and the relaxation keeps the starting symmetry unless such an order lowers it. All this is at 0 K, for perfectly ordered crystals, without zero-point energy, spin–orbit coupling, a Hubbard U or long-range dispersion forces. VASP gives the energies, forces and stresses, and our own optimiser moves the atoms and the cell, with the stress corrected for the finite cutoff."}, "notes": ["Ce's 4f electrons are in the valence. Functionals often place such levels poorly, and we haven't tested LAK on them."], "values": {"volume_Å3_per_atom": 17.39, "density_g_per_cm3": 10.71, "formation_energy_eV_per_atom": -0.624, "band_gap_eV": 0.0, "magnetic_order": "none"}, "structure": {"cell": {"a": 4.113}, "sites": [["Ce", "1a", 0, 0, 0], ["Rh", "3c", 0, 0.5, 0.5]], "relaxed_in": "LAK", "starting_structure": "a measured one from the Crystallography Open Database", "before_relaxation": {"space_group": "Pm-3m", "cell": {"a": 4.023}, "sites": [["Ce", "1a", 0, 0, 0], ["Rh", "3c", 0, 0.5, 0.5]]}}, "measured": ["Measured at an unlisted temperature: a = 4.023 Å (Harris et al., Journal of the Less-Common Metals 29, 299, 1972; COD 1524497). The relaxed volume is 6.9% larger."], "notes_on_the_results": {"notes": ["Relaxed CeRh₃: space group Pm-3m, 4 atoms in the primitive cell, 17.39 Å³ per atom, 10.71 g/cm³", "Neighbours: Ce has 12 Rh at 2.91 Å [cuboctahedron]. Rh has 4 Ce at 2.91 Å and 8 Rh at 2.91 Å [cuboctahedron].", "Formation energy: −0.624 eV per atom, from fcc Ce (space group Fm-3m, antiferromagnetic in LAK) and fcc Rh (space group Fm-3m).", "Magnetism: no moments. No lower state came from starting with parallel or opposed spins.", "Band gap (LAK): none, so it is a metal. The density of states at the Fermi level, averaged over about 0.1 eV, is 0.89 per eV per atom."]}, "run_times": {"this_calculation": ["VASP, LAK single point, 8 runs (light settings): from 92 s (4 atoms, 432 k-points) to 47 min (8 atoms, 6×6×6 k-mesh, spin-polarised) on 4 vCPUs, summing to 99 min.", "The learned potential PET-OMat, finite-difference Hessian to precondition DFT's relaxation, 2 runs (4 atoms): 8 to 9 s each on 4 vCPUs (AMD EPYC).", "VASP, LAK relaxation, 2 runs (4 atoms): 4.9 min (500 k-points, 4 steps) and 5.6 min (1,458 k-points, 3 steps) on 4 vCPUs.", "VASP, LAK single point with band energies (4 atoms, 686 k-points, bands at 78 k-points): 4.9 min on 4 vCPUs (AMD EPYC).", "Together these used 7.6 vCPU-hours."]}}